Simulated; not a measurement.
{"formula": "(NH4)2SO3·H2O", "space_group": "P2_1/c", "property": "orbital make-up of the electronic states", "method": {"name": "r²SCAN+rVV10, with Löwdin's projections of the states", "program": "our DFT code", "known_error": "In our tests on 61 crystals, our DFT code and VASP agreed within 0.05 eV on a centre and 1 point on a share nine times in ten, but another choice of orbitals often changes a share by 10 to 60% of itself, and typically moves a centre by 0.1 eV, or by 0.3 for an early metal's d and 0.7 for a metal's p."}, "notes": ["Our DFT code projects the states on free atoms' orbitals, made orthogonal by Löwdin's method, and our own script averages over energy, so counts and shares are approximate.", "A shell's centre is the mean energy of the middle 80% of its filled states, over all its element's atoms, and its marks are the means around their 10% and 90% points. Its count includes its share of the bonds, so a formally empty shell has one too.", "What a shell has below the lowest energy that is counted, as in the 2s bands of N, O and F, is left out, so its count can be short.", "Energies are from the valence-band top, and states are counted down to −12 eV. A shell may have gaps between its marks, so its centre is a mean and needn't be a level. Weight in a distant band can pull a mark far out, and the centre too.", "The shares of the highest filled and the lowest empty state are means over any states that are degenerate with them. Those within 0.3 eV can differ, since a flatter band nearby can outweigh that state.", "The remaining notes are on the crystal's structure and ground state.", "In a crystal of molecules, the gap in r²SCAN+rVV10 was typically 35 to 45% narrower than by G₀W₀ in our tests."], "caution": "Some of these results are doubtful; see the notes after them.", "values": {"filled_shells": {"N 2p": {"electrons_per_atom": 4.3, "centre_eV": -7.5, "lower_mark_eV": -8.1, "upper_mark_eV": -4.6}, "H 1s": {"electrons_per_atom": 0.4, "centre_eV": -7.72, "lower_mark_eV": -8.4, "upper_mark_eV": -6.2}, "S 3p": {"electrons_per_atom": 2.1, "centre_eV": -4.83, "lower_mark_eV": -7.6, "upper_mark_eV": -0.1}, "O 2p": {"electrons_per_atom": 5.0, "centre_eV": -3.32, "lower_mark_eV": -7.6, "upper_mark_eV": -0.9}}, "shares_within_0.3_eV_of_the_valence_band_top_percent": {"O 2p": 57, "S 3p": 20, "H 1s": 3, "N 2p": 2, "the rest": 18}, "shares_within_0.3_eV_of_the_conduction_band_bottom_percent": {"H 1s": 43, "S 3p": 10, "O 2p": 6, "N 2p": 1, "the rest": 40}, "shares_of_the_highest_filled_state_percent": {"O 2p": 57, "S 3p": 21, "H 1s": 2, "N 2p": 2, "the rest": 19}, "shares_of_the_lowest_empty_state_percent": {"H 1s": 48, "S 3p": 7, "O 2p": 4, "the rest": 40}}, "structure": {"cell": {"a": 6.279, "b": 7.973, "c": 12.248, "beta": 98.79}, "sites": [["N", "4e", 0.193, 0.2013, 0.3492], ["N", "4e", 0.2349, 0.6971, 0.4105], ["H", "4e", 0.0576, 0.1285, 0.3221], ["H", "4e", 0.0802, 0.7606, 0.9141], ["H", "4e", 0.1884, 0.1898, 0.8026], ["H", "4e", 0.196, 0.2259, 0.4327], ["H", "4e", 0.2307, 0.6112, 0.3473], ["H", "4e", 0.2973, 0.6427, 0.4856], ["H", "4e", 0.3223, 0.0809, 0.1062], ["H", "4e", 0.3262, 0.1285, 0.341], ["H", "4e", 0.3325, 0.7047, 0.8928], ["H", "4e", 0.4173, 0.5561, 0.6901], ["S", "4e", 0.2691, 0.0392, 0.6159], ["O", "4e", 0.1547, 0.0092, 0.7166], ["O", "4e", 0.2024, 0.2185, 0.5784], ["O", "4e", 0.3752, 0.5348, 0.611], ["O", "4e", 0.4913, 0.5533, 0.836]], "relaxed_in": "r²SCAN+rVV10", "starting_structure": "a calculated one from the Materials Project"}, "ground_state": {"method": "r²SCAN+rVV10", "program": "our DFT code", "energy_above_hull_meV_per_atom": 32, "magnetic_order": "none"}, "notes_on_the_results": {"notes": ["The rest of the states lies in shells that aren't named, such as most elements' outer s, or in no orbital, as between the atoms. At the conduction-band bottom it is so large that the named shells are a poor description.", "The remaining notes are on the crystal's structure and ground state.", "Learned potentials relaxed some other structures of this formula and put them higher, and DFT didn't calculate them, so one may still be lower."]}, "run_times": {"this_property": ["Our DFT code, r²SCAN+rVV10 single point with density of states (68 atoms, 48 k-points, 315-point k-mesh for the density of states): 81 s on 16 vCPUs (AMD EPYC)."]}}